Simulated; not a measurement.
{"formula": "Rh3AuGa2", "space_group": "P4/mmm", "property": "plasma frequency and Fermi velocity", "method": {"name": "r²SCAN", "program": "The DFT code and BoltzTraP2 26.3.1", "known_error": "In our tests on 28 metals, its plasma frequencies missed the measured ones by 13% in the median and were mostly too high, most of all in the magnets Fe and FeSn, at 1.7 and 2.6 times the measured."}, "notes": ["BoltzTraP2 interpolated the bands from 576 irreducible k-points. The sums over the Fermi surface are at 300 K, without spin–orbit coupling. The plasma frequency is Drude's, unscreened. All electrons are taken to have one mean free path λ, which isn't calculated. Correlations that make electrons heavier are left out."], "values": {"plasma_frequency_eV": 4.98, "rms_fermi_velocity_1e5_m_per_s": 5.33, "resistivity_times_mean_free_path_1e-16_ohm_m2": 11.4, "lowest_plasma_frequency_eV": 3.79, "highest_plasma_frequency_eV": 5.49, "resistivity_times_mean_free_path_along_best_axis_1e-16_ohm_m2": 9.31, "resistivity_times_mean_free_path_along_worst_axis_1e-16_ohm_m2": 20.8}, "structure": {"cell": {"a": 2.983, "c": 9.631}, "sites": [["Rh", "1a", 0, 0, 0], ["Rh", "2g", 0, 0, 0.3029], ["Au", "1d", 0.5, 0.5, 0.5], ["Ga", "2h", 0.5, 0.5, 0.1607]], "relaxed_in": "r²SCAN", "starting_structure": "a calculated one from the Alexandria database"}, "ground_state": {"method": "r²SCAN", "program": "dft", "energy_above_hull_meV_per_atom": 12, "magnetic_order": "none"}, "notes_on_the_results": {"notes": ["The plasma frequency is 5.49 eV in the ab plane and 3.79 along c, with a root mean square of 4.98. On their own k-mesh, these sums have 0.48 states per eV and atom at the Fermi level.", "The resistivity times λ is 9.31 × 10⁻¹⁶ Ω m² in the ab plane and 20.8 along c, with a harmonic mean of 11.4."]}, "run_times": {"this_property": ["r²SCAN single point with band energies, 4 runs (6 atoms, 484 k-points): from 14 s (bands at 98 k-points) to 19 s (bands at 320 k-points) on 4 vCPUs (AMD EPYC), summing to 63 s.", "r²SCAN single point with band energies (6 atoms, 484 k-points, bands at 576 k-points): 7 s on 16 vCPUs (AMD EPYC).", "BoltzTraP2, band interpolation and Boltzmann transport, 3 runs (6 atoms, 8 bands): from 14 s (234 irreducible k-points) to 18 s (576 irreducible k-points) on 4 vCPUs (AMD EPYC), summing to 48 s.", "Together these used 9.3 vCPU-minutes."]}}